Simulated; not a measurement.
{"formula": "MnCoAs2", "space_group": "P-3m1", "property": "electric field gradients and quadrupole couplings", "method": {"name": "r²SCAN", "program": "dft", "known_error": "In our tests on 74 crystals, none a known magnet or with a U, 83 quadrupole couplings lay typically 10% from the measured ones, but small ones can be far off, and in four salts with nearly degenerate d orbitals Fe's Mössbauer splittings were mostly 1.6 to 3 times too large."}, "notes": ["The gradients are for atoms at rest. Vzz is the tensor's principal value of largest size. A coupling is the size of eQVzz/h, for the isotope's tabulated quadrupole moment Q (Stone, IAEA, INDC(NDS)-0833, 2021).", "The gradients are those of the magnetic state, whose order, uneven filling of the orbitals or slight distortion can give a site a gradient or an asymmetry that the structure's symmetry forbids. Where it makes a site's atoms differ, the largest is given. An NQR line leaves out the hyperfine field of that order, which would split it.", "The remaining notes are on the crystal's structure and ground state.", "r²SCAN puts the magnetic metals Cr, Fe and Co too low in energy beside many of their compounds, so one that has been made can seem unstable, most of all where that element is among its competing phases.", "r²SCAN can give a metal moments that are too large, or that the real one lacks, and can choose the wrong order."], "caution": "Some of these results are doubtful; see the notes after them.", "values": {"sites": {"Mn": {"Vzz_1e21_V_per_m2": -4.56, "asymmetry": 0.0, "isotope": "55Mn", "quadrupole_coupling_size_MHz": 36.4, "highest_NQR_line_MHz": 10.9}, "Co": {"Vzz_1e21_V_per_m2": 1.58, "asymmetry": 0.0, "isotope": "59Co", "quadrupole_coupling_size_MHz": 16.1, "highest_NQR_line_MHz": 3.44}, "As": {"Vzz_1e21_V_per_m2": 4.68, "asymmetry": 0.01, "Vzz_axis": "along c", "isotope": "75As", "quadrupole_coupling_size_MHz": 35.2, "highest_NQR_line_MHz": 17.6}}}, "structure": {"cell": {"a": 3.702, "c": 5.206}, "sites": [["Mn", "1a", 0, 0, 0], ["Co", "1b", 0, 0, 0.5], ["As", "2d", "1/3", "2/3", 0.2851]], "relaxed_in": "r²SCAN", "starting_structure": "a calculated one from the Open Quantum Materials Database"}, "ground_state": {"method": "r²SCAN", "program": "dft", "energy_above_hull_meV_per_atom": 3, "magnetic_order": "ferromagnetic"}, "notes_on_the_results": {"notes": ["By Löwdin's projections, As's p orbital along the axis of Vzz holds 1.24 electrons, and the two across it 1.28 each on average. These counts move charge from anions to cations, so they compare only between sites with like neighbours, and to about 0.03 electron. In our tests an imbalance of under 0.2 electron followed the gradient poorly.", "At Mn and Co, a coarser mesh of k-points may change the gradient by up to a quarter, or by 0.04 × 10²¹ V/m² where it is small.", "The remaining notes are on the crystal's structure and ground state.", "The crystal's relaxation moved far from the starting structure.", "The crystal's relaxation began in space group P2_1/m with 8 atoms in the primitive cell, and ended within 0.03 Å of the higher symmetry of space group P-3m1."]}, "run_times": {"this_property": ["r²SCAN single point with electric field gradients, 2 runs (8 atoms, spin-polarised): 84 s (1,440 k-points) and 2.6 min (3,168 k-points) on 16 vCPUs (AMD EPYC).", "r²SCAN single point (8 atoms, 700 k-points, spin-polarised): 54 s on 16 vCPUs (AMD EPYC).", "Together these used 79 vCPU-minutes."]}}